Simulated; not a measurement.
{"formula": "AmV(PO4)2", "space_group": "C2/m", "property": "magnetic ground state among collinear orders", "method": {"name": "r²SCAN+U (U = 1 eV on V)", "program": "dft", "known_error": "On oxides and halides with a U in our tests, it told rightly whether a magnet has a net moment or is an antiferromagnet in 158 of 184, missed measured ordered moments by 0.3 μB on average, and gave an order to 10 of 11 that really have none."}, "notes": ["The moments are spins alone, and a site's is that within a sphere whose radius is about 0.4 of its atom's shortest bond.", "The values with spin–orbit coupling rest on a further run, with no atom moved and the spins started along c. All the others leave it out.", "Nearly all the compounds of Am from which the hull is built are copies of like elements' compounds, so a missing competing phase is likelier than usual.", "A partly filled 5f shell has several states in r²SCAN, and a calculation can end in one that is up to 0.1 eV per atom above the lowest, with another gap and another ranking of the magnetic orders. In our tests against measurement, r²SCAN bound trivalent americium too weakly, by about 0.8 eV for each Am atom, and tetravalent by 0.4. So it can make americium divalent where it really isn't.", "The moments on americium are the spins alone, without the orbital moment. In trivalent americium, the usual kind, the orbital moment cancels the spin, so americium may really have no moment.", "r²SCAN puts the filled 5f levels of americium too high and the empty ones too low, so the real gap may be much wider than r²SCAN's, as it was by 1.5 to 2 eV in our tests of three dioxides."], "caution": "Some of these results are doubtful; see the notes after them.", "structure": {"cell": {"a": 7.937, "b": 5.226, "c": 7.126, "beta": 94.18}, "sites": [["Am", "2a", 0, 0, 0], ["V", "2c", 0, 0, 0.5], ["P", "4i", 0.3679, 0, 0.7278], ["O", "4i", 0.2395, 0, 0.56], ["O", "4i", 0.2991, 0, 0.9228], ["O", "8j", 0.0214, 0.2556, 0.2831]], "relaxed_in": "r²SCAN+U (U = 1 eV on V)", "starting_structure": "a guess, made by putting other elements into another crystal's structure, with its cell estimated from like compounds, by learned potentials and a fit to DFT's volumes"}, "values": {"magnetic_order": "antiferromagnetic", "kind_of_order_is_decided_in_this_method": true, "net_moment_μB_per_formula_unit": 0.0, "site_moments_μB": {"Am": [5.54, -5.54], "V": [1.51, -1.51]}, "with_spin_orbit": {"sizes_of_spin_moments_μB": {"Am": 5.38, "V": 1.51}}, "without_it_on_the_same_k_points": {"sizes_of_spin_moments_μB": {"Am": 5.54, "V": 1.51}}, "list_of_orders": [{"order": "the ground state's order (spins opposed in all of the Am–V pairs at 3.58 Å, all of the Am–Am pairs at 4.71 Å and none at 4.78 Å)", "energy_meV_per_magnetic_atom": -3.9}, {"order": "spins opposed in all of the Am–V pairs at 3.58 Å, none of the Am–Am pairs at 4.71 Å and all at 4.78 Å", "energy_meV_per_magnetic_atom": -3.6}, {"order": "spins opposed in all of the Am–V pairs at 3.58 Å, all of the Am–Am pairs at 4.71 Å and all at 4.78 Å", "energy_meV_per_magnetic_atom": -3.1}, {"order": "Am opposed to V (spins opposed in all of the Am–V pairs at 3.58 Å, none of the Am–Am pairs at 4.71 Å and none at 4.78 Å)", "energy_meV_per_magnetic_atom": -2.1}, {"order": "parallel spins", "energy_meV_per_magnetic_atom": 0}]}, "ground_state": {"method": "r²SCAN+U", "program": "dft", "energy_above_hull_meV_per_atom": 22}, "notes_on_the_results": {"notes": ["By their coarse meshes of k-points, the list's energies can be several meV off.", "Spins are opposed in all of the Am–V pairs at 3.56 Å and in half of the Am–Am pairs at 4.75 Å.", "This is the lowest state found from 12 collinear starts. The list's distances and energies, per Am or V atom, are from rougher runs with fewer k-points, on the structure relaxed from parallel spins. With the two compared states relaxed and with the full k-points, this state lies 4.5 meV per Am or V atom below parallel spins. The list leaves out further states, from −1.2 up.", "In its magnetic order, a distortion strains the crystal by up to 0.2%, which is averaged out in the structure that is given.", "The electrons with a U may settle in several states, and this is the lowest that a search found in this cell."]}}